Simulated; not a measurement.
{"formula": "SrCu5Si2", "space_group": "Immm", "property": "plasma frequency and Fermi velocity", "method": {"name": "r²SCAN", "program": "The DFT code and BoltzTraP2 26.3.1", "known_error": "In our tests on 28 metals, its plasma frequencies missed the measured ones by 13% in the median and were mostly too high, most of all in the magnets Fe and FeSn, at 1.7 and 2.6 times the measured."}, "notes": ["BoltzTraP2 interpolated the bands from 1926 irreducible k-points. The sums over the Fermi surface are at 300 K, without spin–orbit coupling. The plasma frequency is Drude's, unscreened. All electrons are taken to have one mean free path λ, which isn't calculated. Correlations that make electrons heavier are left out."], "structure": {"cell": {"a": 3.953, "b": 6.723, "c": 9.383}, "sites": [["Sr", "2a", 0, 0, 0], ["Cu", "2d", 0.5, 0, 0.5], ["Cu", "8l", 0, 0.1796, 0.3429], ["Si", "4j", 0.5, 0, 0.2567]], "relaxed_in": "r²SCAN", "starting_structure": "a calculated one from the Alexandria database"}, "values": {"plasma_frequency_eV": 5.49, "rms_fermi_velocity_1e5_m_per_s": 7.05, "resistivity_times_mean_free_path_1e-16_ohm_m2": 11.9, "lowest_plasma_frequency_eV": 4.62, "highest_plasma_frequency_eV": 5.94, "resistivity_times_mean_free_path_along_best_axis_1e-16_ohm_m2": 10.4, "resistivity_times_mean_free_path_along_worst_axis_1e-16_ohm_m2": 15.6}, "ground_state": {"method": "r²SCAN", "program": "dft", "energy_above_hull_meV_per_atom": 75, "magnetic_order": "none"}, "notes_on_the_results": {"notes": ["The plasma frequency is 5.94 eV along b, 5.81 along a and 4.62 along c, with a root mean square of 5.49. On their own k-mesh, these sums have 0.36 states per eV and atom at the Fermi level.", "The resistivity times λ is 10.4 × 10⁻¹⁶ Ω m² along b, 11.0 along a and 15.6 along c, with a harmonic mean of 11.9."]}, "run_times": {"this_property": ["r²SCAN single point with band energies (8 atoms, 360 k-points, bands at 106 k-points): 17 s on 4 vCPUs (AMD EPYC).", "r²SCAN single point with band energies, 7 runs (8 atoms, 360 k-points): from 12 s (bands at 268 k-points) to 17 s (bands at 963 k-points) on 16 vCPUs (AMD EPYC), summing to 1.7 min.", "BoltzTraP2, band interpolation and Boltzmann transport, 4 runs (8 atoms, 5 bands): from 9 s (106 irreducible k-points) to 24 s (1,926 irreducible k-points) on 4 vCPUs (Intel Xeon), summing to 53 s.", "Together these used 31 vCPU-minutes."]}}